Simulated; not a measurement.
{"material": "amorphous Ta₅₅Ti₃₈Al₇ oxide", "family": "amorphous high-κ oxides", "design": {"base": "Ta", "second": "Al", "second_percent": 7, "third": "Ti", "third_percent": 38, "fourth": null, "fourth_percent": 0, "nitrogen": 0}, "nominal_atomic_percent": {"Al": 2.16, "O": 69.14, "Ta": 16.98, "Ti": 11.73}, "method": "The learned potential PET-MAD-S 1.6 cooled 6 melts of about 101 atoms (starting temperature 3800 to 4400 K) at 84 to 97 K/ps, with its pressure corrected to DFT's, to 45% of their starting temperature, and then to 300 K in a few ps. r²SCAN+rVV10 then relaxed each glass's atoms and volume at 0 K. Springs kept the hot anions from pairing. So fast a quench leaves more disorder than a real glass has, and the composition may really crystallise or unmix. VASP then calculated the cells in r²SCAN+rVV10 at one k-point, without spin. A cell counts as relaxed if no force is over 0.15 eV/Å. A learned potential proposes how the ions follow a strain or a field, and directions in which it slides are pinned. That can leave one cell's modulus a fifth too high. The moduli are Voigt's averages, an upper bound. Neighbours are counted within 1.32 times the cation's usual distance to its three nearest anions, and their means are over the cations. The mean bond length averages each kind of bond's median. The formation energy is from the elements' crystals and molecules, whose runs had their own cutoff and k-meshes, with no correction. The electrons' responses are plain r²SCAN's. The spectrum is of independent electrons on a finer mesh, with the empty bands raised by HSE06's shift. Tauc's line is fitted where α is 30,000 to 200,000 per cm, and no gap is given where it ends well below the cells' lowest transitions. The index is at 633 nm, from ε∞ in a finite field, with that spectrum's dispersion.", "check_against_measurements": {"summary": "Against measurements on dense films and bulk glasses of oxides and oxynitrides, this method's mean error, and its root-mean-square error in a change, were: density 1% low and 5% (45 cases); Young's modulus 18% low and 21% (29 cases); index 1% high and 3% (34 cases); dielectric constant κ 3% low and 37% (76 cases); Tauc gap 13% low and 23% (31 cases, and 1 with no value). Over amorphous materials of all sorts, they were 1% high and 2% for 50 bond lengths, and 1% high and 13% for 53 coordination numbers. No formation energy or thermal conductivity was compared.", "properties": {"density": {"bar": "met", "least_change_taken_as_resolved": "12%"}, "Young's modulus": {"bar": "missed, with an error in a change of 21% (23% among films), against a bar of 11% and 64% for predicting no change", "least_change_taken_as_resolved": "26%"}, "refractive index": {"bar": "missed, with an error in a change of 4.1% among films, against a bar of 3.5% and 19% for predicting no change", "least_change_taken_as_resolved": "7%"}, "dielectric constant κ": {"bar": "missed, with an error in a change of 37% (45% among films), against a bar of 15% and 90% for predicting no change", "least_change_taken_as_resolved": "57%"}, "Tauc gap": {"bar": "missed, with an error in a change of 23%, against a bar of 9% and 39% for predicting no change", "least_change_taken_as_resolved": "26%"}, "mean bond length": {"bar": "missed, with an error in a change of 2.7% among films, against a bar of 2% and 22% for predicting no change", "least_change_taken_as_resolved": "4%"}, "mean coordination number": {"bar": "missed, with an error in a change of 13% (15% among films), against a bar of 10% and 69% for predicting no change", "least_change_taken_as_resolved": "17%"}}}, "density_g_per_cm3": {"mean": 6.22, "standard_error": 0.073, "cells": 6}, "youngs_modulus_gpa": {"mean": 100.958, "standard_error": 5.619, "cells": 6}, "refractive_index": {"mean": 2.19, "standard_error": 0.015, "cells": 4}, "static_dielectric_constant": {"mean": 21.509, "standard_error": 1.172, "cells": 4}, "tauc_gap_ev": {"mean": 4.192, "standard_error": 0.055, "cells": 4}, "mean_coordination": {"mean": 5.545, "standard_error": 0.066, "cells": 6}, "mean_bond_length_angstrom": {"mean": 1.943, "standard_error": 0.006, "cells": 6}, "formation_energy_ev_per_atom": {"mean": -3.118, "standard_error": 0.005, "cells": 6}, "reuss_lower_bound_on_youngs_modulus_gpa": 92.052, "neighbours": {"Al": {"O": {"number": 4.462, "median_distance_angstrom": 1.806}}, "O": {"Al": {"number": 0.138, "median_distance_angstrom": 1.806}, "Ta": {"number": 1.422, "median_distance_angstrom": 1.97}, "Ti": {"number": 0.914, "median_distance_angstrom": 1.921}}, "Ta": {"O": {"number": 5.786, "median_distance_angstrom": 1.97}}, "Ti": {"O": {"number": 5.394, "median_distance_angstrom": 1.921}}}, "spectrum": {"note": "Near and below the gap it includes the defect states that so fast a quench leaves.", "photon_energy_ev": [3.2, 3.7, 4.2, 4.7, 5.2, 5.7, 6.2, 6.7, 7.2], "epsilon_2": [0.0, 0.0, 0.032, 0.717, 2.435, 4.313, 5.22, 5.576, 5.555]}, "notes_on_the_results": {"remarks": ["HSE06's highest filled and lowest empty levels at Γ, which may be a defect's, lie 4.00, 4.29, 4.09, 4.25 eV apart in the cells. It puts the six levels on each side of the gap 1.18 eV further apart, on average, than r²SCAN does.", "Tauc's line is fitted to the cells' mean r²SCAN spectrum of independent electrons, raised by that much, where α is 30,000 to 200,000 cm⁻¹. α first reaches 10,000 cm⁻¹ at 4.40 eV and 100,000 cm⁻¹ at 4.90 eV.", "The cells' own indices are 2.234, 2.185, 2.171, 2.169, and those cells' mean density is 6.261 g/cm³."]}, "run_times": ["melt and quench on the learned potential PET-MAD-S 1.6 (with VASP's single points, to correct its pressure), 6 runs (97 to 104 atoms): 6,047 to 9,669 s each on 4 vCPUs (AMD EPYC).", "r²SCAN+rVV10 relaxation in VASP, 6 runs (97 to 104 atoms): 645 to 2,623 s each on 16 vCPUs (AMD EPYC, Intel Xeon).", "r²SCAN response to a field in VASP, 4 runs (97 to 104 atoms): 1,013 to 2,312 s each on 16 vCPUs (AMD EPYC, Intel Xeon).", "r²SCAN+rVV10 force constants in VASP, 4 runs (97 to 104 atoms): 468 to 2,257 s each on 16 vCPUs (AMD EPYC, Intel Xeon).", "r²SCAN+rVV10 elastic constants in VASP, 6 runs (97 to 104 atoms): 809 to 1,967 s each on 16 vCPUs (AMD EPYC, Intel Xeon).", "HSE06 levels in VASP, 4 runs (97 to 104 atoms): 293 to 406 s each on 16 vCPUs (AMD EPYC).", "r²SCAN optical spectrum in VASP, 4 runs (97 to 104 atoms): 531 to 1,377 s each on 16 vCPUs (AMD EPYC, Intel Xeon)."]}